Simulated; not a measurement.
{"formula": "LiScZrS4", "space_group": "Imma", "property": "refractive index and optical absorption", "method": {"name": "r²SCAN by independent particles, moved to HSE06's gap, without excitons, local fields, phonons or spin–orbit coupling", "program": "dft", "known_error": "In our tests on 54 crystals with direct gaps over 1.2 eV, it missed the refractive index measured below the gap by 3% on average, while Abbe numbers were about a quarter too high, and absorption near the edge was often only half the measured."}, "notes": ["The onsets share the error of HSE06's gap. In our tests on 150 semiconductors to which it gave 1 to 4 eV, HSE06 missed the measured gap by 0.3 eV on average, and was up to about 1 eV too narrow in ionic ones.", "The remaining notes are on the crystal's structure and ground state.", "The gap in r²SCAN is typically 20 to 30% too narrow, by our tests."], "caution": "Some of these results are doubtful; see the notes after them.", "values": {"refractive_index_at_long_wavelengths": 2.55, "electronic_permittivity": 6.48, "refractive_index_at_589_nm": 2.86, "refractive_index_at_589_nm_by_polarisation": {"along a": 2.97, "along b": 2.76, "along c": 2.85}, "birefringence_at_long_wavelengths": 0.102, "birefringence_at_589_nm": 0.212, "abbe_number": null, "onset_of_direct_absorption_at_1_per_μm_eV": 2.11, "onset_above_band_gap_eV": 0.16, "onset_of_direct_absorption_at_10_per_μm_eV": 2.92, "direct_absorption_at_589_nm_per_μm": 0.97, "efficiency_of_an_ideal_solar_cell_0.5_μm_thick_by_direct_absorption_percent": 18.7}, "structure": {"cell": {"a": 7.52, "b": 7.513, "c": 10.626}, "sites": [["Li", "4e", 0, 0.25, 0.6188], ["Sc", "4a", 0, 0, 0], ["Zr", "4c", 0.25, 0.25, 0.25], ["S", "8h", 0, 0.0145, 0.2448], ["S", "8i", 0.2347, 0.25, 0.0096]], "relaxed_in": "r²SCAN", "starting_structure": "a calculated one from the Alexandria database"}, "ground_state": {"method": "r²SCAN", "program": "dft", "energy_above_hull_meV_per_atom": 0, "magnetic_order": "none"}, "notes_on_the_results": {"notes": ["Every transition is moved up by 0.55 eV, which makes the least direct gap 1.95 eV, as in HSE06. That is also its band gap.", "The transition across r²SCAN's least direct gap, at Γ, is weak: its Kane energy 2|p|²/m is 0.44 eV, as a mean over polarisations (0.67 along a, 0.00 along b and 0.66 along c). That is summed over the 3 transitions within about 0.03 eV of the lowest. The first transition at that point whose mean Kane energy is 1 eV or more lies 0.90 eV higher.", "Some polarisation reaches 1 per μm at 2.06 eV, and at 2.24 eV all of them do, a spread of 0.18 eV. By axis, it is first reached at 2.06 eV along a, 2.24 eV along b and 2.14 eV along c.", "Up to 9 eV, the mean ε₂, smoothed by 0.1 eV, has peaks of 8.8 at 3.5 eV and 11 at 5.9 eV.", "Light of 589 nm lies above the direct gap, so the index there is the real part of a complex one, which we haven't tested and which can change fast with the wavelength. The mean index rises by 0.2800 from 656 to 486 nm, for an Abbe number of 6.7, which doesn't count, since the crystal absorbs at or near those wavelengths.", "Sunlight (AM1.5G) offers 15.8 mA/cm² above the band gap of 1.95 eV, of which a film 500 nm thick on a mirror, with no reflection at its front, absorbs 12.4. With only the radiative loss of a perfect absorber with that gap, a film's efficiency would be 18.7%."]}, "run_times": {"this_property": ["HSE06 single point with band energies (14 atoms, 48 k-points, bands at 1 k-point): 14 s on 16 vCPUs (AMD EPYC).", "r²SCAN single point with independent-particle optics (14 atoms, 72 k-points, 36-point k-mesh for the optics, 127 bands, k·p interpolation between the k-points): 44 s on 4 vCPUs (Intel Xeon).", "r²SCAN single point with independent-particle optics (14 atoms, 72 k-points, 1 k-point for the optics, 41 empty bands): 18 s on 4 vCPUs (Intel Xeon).", "Together these used 7.9 vCPU-minutes."]}}